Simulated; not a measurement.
{"formula": "Sr3PdAg", "space_group": "P2_1/c", "property": "electric field gradients and quadrupole couplings", "method": {"name": "r²SCAN", "program": "our DFT code", "known_error": "In our tests on 74 crystals, 83 quadrupole couplings of various elements lay typically 10% from the measured ones, and within 25% four times in five, though small ones can be far off."}, "notes": ["The gradients are for atoms at rest. Vzz is the tensor's principal value of largest size. A coupling is the size of eQVzz/h, for the isotope's tabulated quadrupole moment Q (Stone, IAEA, INDC(NDS)-0833, 2021). A site's number counts its element's sites in the structure's order.", "The gradient at Pd is what is left of large parts that cancel. In our repeats of gradients over 0.3 × 10²¹ V/m² that passed our other checks, our DFT code's and VASP's sizes differed by over a quarter at 3 of 36 sites of Pd and 12 of 55 of Pt."], "caution": "Some of these results are doubtful; see the notes after them.", "structure": {"cell": {"a": 9.903, "b": 8.025, "c": 9.187, "beta": 107.95}, "sites": [["Sr", "4e", 0.0693, 0.0013, 0.2205], ["Sr", "4e", 0.3079, 0.166, 0.6199], ["Sr", "4e", 0.3565, 0.6931, 0.5215], ["Pd", "4e", 0.4087, 0.0244, 0.3463], ["Ag", "4e", 0.0468, 0.6665, 0.0234]], "relaxed_in": "r²SCAN", "starting_structure": "a calculated one from the Alexandria database"}, "values": {"sites": {"Sr1": {"Vzz_1e21_V_per_m2": -0.72, "asymmetry": 0.8, "isotope": "87Sr", "quadrupole_coupling_size_MHz": 5.28, "highest_NQR_line_MHz": 0.834}, "Sr2": {"Vzz_1e21_V_per_m2": 3.7, "asymmetry": 0.43, "isotope": "87Sr", "quadrupole_coupling_size_MHz": 27.3, "highest_NQR_line_MHz": 4.47}, "Sr3": {"Vzz_1e21_V_per_m2": -4.34, "asymmetry": 0.4, "isotope": "87Sr", "quadrupole_coupling_size_MHz": 32.0, "highest_NQR_line_MHz": 5.27}, "Pd": {"Vzz_1e21_V_per_m2": -6.25, "asymmetry": 0.07, "Vzz_axis": "towards a neighbouring Pd", "isotope": "105Pd", "quadrupole_coupling_size_MHz": 99.7, "highest_NQR_line_MHz": 29.9}, "Ag": {"Vzz_1e21_V_per_m2": 5.6, "asymmetry": 0.85}}}, "ground_state": {"method": "r²SCAN", "program": "our DFT code", "energy_above_hull_meV_per_atom": 36, "magnetic_order": "none"}, "notes_on_the_results": {"notes": ["Among the atoms of Pd, Vzz lies along 2 different directions.", "By Löwdin's projections, Pd's d orbitals hold 9.48 electrons, and dxy + dx²−y² − (dxz + dyz)/2 − dz² is +0.01, with z along the axis of Vzz. These counts move charge from anions to cations, so they compare only between sites with like neighbours, and to about 0.03 electron. A positive imbalance makes Vzz more positive, but uneven p orbitals, which aren't counted, often outweigh it.", "At Sr1, Sr2, Sr3 and Ag, a coarser mesh of k-points may change the gradient by up to a quarter, or by 0.04 × 10²¹ V/m² where it is small.", "Where the asymmetry is near 1, Vzz's sign and axis say little."]}, "run_times": {"this_property": ["Our DFT code, r²SCAN single point with electric field gradients, 2 runs (20 atoms): 16 s (150 k-points) and 90 s (294 k-points) on 16 vCPUs.", "Our DFT code, r²SCAN single point (20 atoms, 150 k-points): 77 s on 16 vCPUs (Intel Xeon).", "Together these used 49 vCPU-minutes."]}}